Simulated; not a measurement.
{"formula": "LaCuSn", "space_group": "P6_3/mmc", "property": "orbital make-up of the electronic states", "method": {"name": "r²SCAN, with Löwdin's projections of the states", "program": "our DFT code", "known_error": "In our tests on 61 crystals, our DFT code and VASP agreed within 0.05 eV on a centre and 1 point on a share nine times in ten, but another choice of orbitals often changes a share by 10 to 60% of itself, and typically moves a centre by 0.1 eV, or by 0.3 for an early metal's d and 0.7 for a metal's p."}, "notes": ["Our DFT code projects the states on free atoms' orbitals, made orthogonal by Löwdin's method, and our own script averages over energy, so counts and shares are approximate.", "A shell's centre is the mean energy of the middle 80% of its filled states, over all its element's atoms, and its marks are the means around their 10% and 90% points. Its count includes its share of the bonds, so a formally empty shell has one too.", "Energies are from the Fermi level, and states are counted down to −12 eV, or −17 for La 5d, Sn 5s and Sn 5p. A shell may have gaps between its marks, so its centre is a mean and needn't be a level. Weight in a distant band can pull a mark far out, and the centre too.", "Densities of states are of both spins, and are converged to about 5%, except beside narrow peaks and in dips. Those at the Fermi level are averaged over about 0.1 eV, so beside a steep edge they take in its tail.", "The rest of the states lies in shells that aren't named, such as most elements' outer s, or in no orbital, as between the atoms. Most metals' empty p shells aren't projected on, so their neighbours' counts and shares take in part of that weight.", "The d shell of La is wide enough to take in part of the neighbours' states, so its weight in the filled states and at the Fermi level can be too high.", "The f shell of La is empty in the free atom, so its count is mixed in from other states, and its weight in the filled states and at the Fermi level depends much on the projection.", "These states are calculated without spin–orbit coupling, which would split Sn 5p."], "caution": "The crystal's structure or ground state is in some doubt; see the notes after the results.", "values": {"filled_shells": {"La 5d": {"electrons_per_atom": 2.0, "centre_eV": -2.31, "lower_mark_eV": -6.5, "upper_mark_eV": -0.7}, "La 4f": {"electrons_per_atom": 0.2, "centre_eV": -1.56, "lower_mark_eV": -4.1, "upper_mark_eV": -0.5}, "Cu 3d": {"electrons_per_atom": 9.7, "centre_eV": -3.09, "lower_mark_eV": -3.6, "upper_mark_eV": -2.5}, "Sn 5s": {"electrons_per_atom": 1.4, "centre_eV": -7.57, "lower_mark_eV": -8.2, "upper_mark_eV": -4.5}, "Sn 5p": {"electrons_per_atom": 3.3, "centre_eV": -2.07, "lower_mark_eV": -4.2, "upper_mark_eV": -0.7}}, "states_at_the_fermi_level_per_eV_per_atom": 0.17, "mean_states_per_eV_per_atom_in_ranges_from_the_fermi_level": {"−1.5 to 0 eV": 0.63, "−0.3 to 0 eV": 0.11, "0 to 0.3 eV": 0.72, "0 to 1.5 eV": 0.54}, "shares_at_the_fermi_level_percent": {"La 5d": 61, "Sn 5p": 17, "Cu 3d": 9, "La 4f": 5, "Sn 5s": 1, "the rest": 8}, "states_at_the_fermi_level_per_eV_per_atom_of_its_element": {"La 5d": 0.31, "La 4f": 0.024, "Cu 3d": 0.043, "Sn 5s": 0.003, "Sn 5p": 0.087}}, "structure": {"cell": {"a": 4.559, "c": 8.391}, "sites": [["La", "2a", 0, 0, 0], ["Cu", "2c", "1/3", "2/3", 0.25], ["Sn", "2d", "1/3", "2/3", 0.75]], "relaxed_in": "r²SCAN", "starting_structure": "a calculated one from the Materials Project"}, "ground_state": {"method": "r²SCAN", "program": "our DFT code", "energy_above_hull_meV_per_atom": 0, "magnetic_order": "none"}, "notes_on_the_results": {"notes": ["Within 1.5 eV of the Fermi level the density of states, per eV and atom and averaged over about 0.1 eV, is highest (1.62) at −0.80 eV. It stays above half of that from −1.08 to −0.68 eV. Within 1.5 eV of the Fermi level it is lowest (0.11) at −0.15 eV.", "The remaining notes are on the crystal's structure and ground state.", "Learned potentials relaxed some other structures of this formula and put them higher, and DFT didn't calculate them, so one may still be lower."]}, "run_times": {"this_property": ["Our DFT code, r²SCAN single point with density of states (6 atoms, 405 k-points, 2,312-point k-mesh for the density of states): 16 s on 4 vCPUs (AMD EPYC)."]}}